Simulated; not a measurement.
{"formula": "TiSnAs", "space_group": "P4/nmm", "property": "relaxed structure and formation energy", "method": {"name": "r²SCAN", "program": "dft", "known_error": "On compounds other than oxides and halides in our tests, it missed measured formation enthalpies by 0.06 eV per atom and volumes by 1.6% on average. Its competing phases and elements may have used any of our builds. Put on one zero, their energies agreed within 0.13 meV per atom in nine of ten, but about one magnetic run in fifty ended in another state."}, "notes": ["A learned potential took the relaxation's first steps, and DFT finished it. No distortion of lower symmetry was looked for, except any that an order of spins or orbitals brings, so the crystal may be unstable against one.", "The values with spin–orbit coupling rest on a further run, with no atom moved. All the others leave it out.", "The hull is built from a list of measured and predicted phases of these elements, in the same method. Most of those were relaxed by a learned potential and then loosely by DFT, which in a few left the potential's cell as it was.", "In our tests the cohesive energies of 22 transition metals missed by 0.4 eV per atom on average, and a compound carries its elements' errors in proportion.", "The states at the Fermi level are averaged over about 0.1 eV.", "Our list of phases has no other structure of this formula, so none was compared.", "r²SCAN puts grey tin, the reference for Sn, about 0.1 eV per atom too far below white tin, the metal (against the real difference in Mehl et al., arXiv:2010.07168). So a metal's formation energy can be about 0.1 eV too high for each Sn atom, as our fit to measured intermetallics also finds, with a wide scatter. That changes its energy above the hull only where elemental Sn is a competing phase."], "values": {"formation_energy_eV_per_atom": -0.565, "energy_above_hull_meV_per_atom": 142, "cohesive_energy_eV_per_atom": 4.17, "band_gap_eV": 0.0, "states_at_fermi_level_per_eV_per_atom": 0.58, "unenhanced_sommerfeld_coefficient_mJ_per_K2_per_mol_of_atoms": 1.37, "density_g_per_cm3": 6.38, "volume_Å3_per_atom": 20.96, "magnetic_order": "none", "formation_energy_with_spin_orbit_eV_per_atom": -0.565, "band_gap_with_spin_orbit_eV": 0.0, "states_at_fermi_level_with_spin_orbit_per_eV_per_atom": 0.58, "dimensions_of_bonding": 3, "is_polar": false, "nearest_neighbours_Å": {"Ti–As": 2.57, "Ti–Sn": 2.9}, "neighbours": {"Ti": "5 As (4 at 2.57 and 1 at 2.60 Å), 1 Sn at 2.90 Å and 4 Ti at 3.38 Å", "Sn": "1 Ti at 2.90 Å and 8 Sn (4 at 3.07 and 4 at 3.59 Å)", "As": "5 Ti (4 at 2.57 and 1 at 2.60 Å)"}, "lowest_mixture_of_other_formulas": [{"formula": "TiAs", "space_group": "P6_3/mmc", "share_of_atoms": 0.667, "formation_energy_eV_per_atom": -1.06, "structure_is_from": "the Materials Project"}, {"formula": "Sn", "share_of_atoms": 0.333}], "energy_above_that_mixture_meV_per_atom": 142}, "structure": {"origin_choice": 2, "cell": {"a": 3.591, "c": 9.751}, "sites": [["Ti", "2c", 0.25, 0.25, 0.1141], ["Sn", "2c", 0.25, 0.25, 0.4112], ["As", "2c", 0.25, 0.25, 0.8471]], "relaxed_in": "r²SCAN", "before_relaxation": {"source": "a calculated one from the Alexandria database", "space_group": "P4/nmm", "origin_choice": 2, "cell": {"a": 3.574, "c": 9.747}, "sites": [["Ti", "2c", 0.25, 0.25, 0.1069], ["Sn", "2c", 0.25, 0.25, 0.4051], ["As", "2c", 0.25, 0.25, 0.836]]}}, "notes_on_the_results": {"notes": ["Through its 5 As, Ti shares edges with 8 Ti, and corners with 4 Ti (Ti–As–Ti 163°). That count leaves out Sn.", "The formation energy is relative to ω-Ti (lower in r²SCAN than its usual form), grey Sn and black As (not its usual form).", "No lower state came from starting with parallel or opposed spins. The first, coarse run had moments, which died in the relaxation."]}, "run_times": {"relaxation_and_ground_state": ["The learned potential PET-MAD, first guess at the structure, which DFT may not use (6 atoms): 13 s on 4 vCPUs (AMD EPYC).", "r²SCAN single point, 10 runs: from 7 s (6 atoms, 100 k-points, spin-polarised) to 35 s (12 atoms, 128 k-points, spin-polarised, light settings) on 4 vCPUs, summing to 2.0 min.", "r²SCAN single point (12 atoms, 128 k-points, spin-polarised, light settings): 8 s on 16 vCPUs (Intel Xeon).", "r²SCAN relaxation, 3 runs (6 atoms): from 9 s (300 k-points, spin-polarised, 6 steps) to 19 s (726 k-points, 5 steps) on 16 vCPUs, summing to 41 s.", "r²SCAN single point with band energies (6 atoms, 384 k-points, bands at 178 k-points): 11 s on 4 vCPUs (Intel Xeon).", "r²SCAN single point with density of states (6 atoms, 128 k-points, 1,024-point k-mesh for the density of states): 11 s on 4 vCPUs (Intel Xeon).", "r²SCAN+SOC single point with density of states (6 atoms, 128 k-points, 1,024-point k-mesh for the density of states): 14 s on 16 vCPUs (Intel Xeon).", "Together these used 27 vCPU-minutes."]}}